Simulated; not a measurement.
{"formula": "Ta2Ni21B6", "space_group": "Fm-3m", "property": "dilute substitutional solute", "of": {"solute": "S"}, "method": {"name": "r²SCAN supercell, relaxed in a fixed cell and corrected for its strain", "program": "dft", "known_error": "In pure non-magnetic metals, plain r²SCAN missed 22 measured heats of solution by 0.13 eV on average and up to 0.5, 32 changes of volume by 0.6 Å³ and up to 3.8, with transition metals' the worst, and 18 bindings with a vacancy by 0.07 eV and up to 0.2, and all three heats at saturation were 0.3 to 0.7 eV too high; no compound was checked."}, "notes": ["One atom of S took the place of one of Ta or B or Ni in a supercell of 116 atoms that repeats every 10.4 Å, and the atoms were relaxed in the fixed cell. Each of five unlike sites was calculated.", "An element's sites are numbered in the order in which the structure lists them.", "The values leave out spin–orbit coupling."], "structure": {"cell": {"a": 10.424}, "sites": [["Ta", "8c", 0.25, 0.25, 0.25], ["Ni", "4a", 0, 0, 0], ["Ni", "32f", 0.3841, 0.3841, 0.3841], ["Ni", "48h", 0, 0.1703, 0.1703], ["B", "24e", 0.2679, 0, 0]], "relaxed_in": "r²SCAN", "starting_structure": "a calculated one from the Materials Project"}, "values": {"replaces": "Ta", "heat_of_solution_from_its_element_eV": -0.3, "chemical_potential_of_the_replaced_atom_for_that_heat_from_its_element_eV": -1.81, "heat_of_solution_at_saturation_eV": 0.78, "change_of_volume_Å3_per_solute_atom": -2.2}, "ground_state": {"method": "r²SCAN", "program": "dft", "energy_above_hull_meV_per_atom": 0, "magnetic_order": "none"}, "notes_on_the_results": {"notes": ["Its heat of solution on Ta is −0.30 eV, counted from orthorhombic S₈ (space group Fddd), so dissolving it gives off heat. That is for the growth of the host that favours the solute most, with a chemical potential, counted from the element at 0 K, of −1.81 eV for Ta, in equilibrium with elemental Ni and solid Ni₃B from the Materials Project. The heat would be −0.27 eV on B, 1.50 eV on Ni1, 1.88 eV on Ni3 and 2.30 eV on Ni2, in the growth that favours each. So those differences needn't be site preferences. The S prefers the site of Ta to that of B by 0.11 eV where the host is grown poorest in Ta, the site of B to that of Ta by 0.20 eV where it is poorest in B, and the site of Ta to that of B by 0.25 eV where it is poorest in Ni. At saturation the heat on Ta is 0.78 eV, with chemical potentials, counted from the elements at 0 K, of −1.03 eV for S and −1.76 eV for Ta, in equilibrium with solid Ni₃B from the Materials Project and solid Ni₃S₂ from the Materials Project. The higher the heat at saturation, the less dissolves.", "With the S on Ta, relaxing moves the nearest atoms: 16 Ni by between 0.25 Å inwards and 0.08 Å outwards. The S stays on the site, and as nearest neighbours has 16 Ni at 2.18 to 2.94 Å. By the cell's stress and the host's bulk modulus, each atom of S would shrink the crystal by 2.2 Å³, or 22% of a mean atom's volume. This state has no moments, and no run started with one on the solute.", "On B the S would change the volume by +7.4 Å³, and has 8 Ni at 2.12 to 2.19 Å. On Ni1 it would change the volume by +4.8 Å³, and has 12 Ni at 2.22 to 2.92 Å and 6 B at 2.43 to 3.27 Å. On Ni3 it would change the volume by +2.9 Å³, and has 2 B at 2.19 Å and 6 Ni at 2.27 to 2.36 Å. On Ni2 it would change the volume by +5.6 Å³, ends 0.59 Å off the site, and has 1 B at 1.99 Å, 4 Ni at 2.21 to 2.25 Å and 1 Ta at 2.36 Å.", "No site between the atoms was calculated. Each cell was relaxed again after the S had been pushed 0.3 Å off its place, so that no symmetry could hold it. That lowered the cell's energy by 0.12 eV for the lone S on Ni1 and 0.19 eV for the lone S on Ni2, and the results above are for those forms. A lower form may still have been missed. Zero-point motion and the entropy of vibrations are left out."]}, "run_times": {"this_property": ["Choice of a supercell, 2 runs: 1 to 2 s each on 16 vCPUs (AMD EPYC).", "r²SCAN single point, 17 runs: from 10 s (29 atoms, 8×8×8 k-mesh) to 27 min (116 atoms, 128 k-points) on 16 vCPUs, summing to 2.0 h.", "r²SCAN relaxation in a fixed cell, 17 runs (116 atoms, 3×3×3 k-mesh): from 28 s (4 steps) to 8.8 min (8 steps) on 16 vCPUs, summing to 68 min.", "Together these used 50 vCPU-hours.", "Its runs, timed or not, include those on the perfect crystal, but not any shared ones behind its elements' energies and its competing phases."]}}